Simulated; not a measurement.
{"material": "amorphous Ge₂₀Se₇₃S₇", "family": "infrared chalcogenide glasses", "design": {"base": "Se", "second": "Ge", "second_percent": 20, "third": "S", "third_percent": 7, "fourth": null, "fourth_percent": 0}, "nominal_atomic_percent": {"Ge": 20.0, "S": 7.0, "Se": 73.0}, "method": "One cell of this glass, which learned potentials quenched from the melt and DFT then relaxed. One cell's values scatter about the glass's. The melts were cooled under a load, which was chosen to bring six trial glasses near their measured densities. So fast a quench leaves more disorder than a real glass has, and the composition may really crystallise or unmix. VASP then calculated the cells in r²SCAN+rVV10 at one k-point, without spin. A cell counts as relaxed if no force is over 0.15 eV/Å. A learned potential proposes how the ions follow a strain or a field, and directions in which it slides are pinned. That can leave one cell's modulus a fifth too high. The moduli are Voigt's averages, an upper bound. Neighbours are counted within 0.4 Å of the sum of their covalent radii but not across four-membered rings, and their means are over the atoms. The mean bond length averages each kind of bond's median. The formation energy is from the elements' crystals and molecules, whose runs had their own cutoff and k-meshes, with no correction. The electrons' responses are plain r²SCAN's. The spectrum is of independent electrons on a finer mesh, with the empty bands raised by HSE06's shift. Tauc's line is fitted where α is 100,000 to 400,000 per cm. The index is at 1550 nm, from that spectrum alone. The index leaves out the defects' absorption, below the Tauc gap or under 0.25 eV in r²SCAN. A nearly gapless cell's index can be a fifth from the others'.", "check_against_measurements": {"summary": "Against measurements on chalcogenide films and glasses, this method's mean error, and its root-mean-square error in a change, were: density 3% low and 4% (32 cases, and 1 with no value); Young's modulus 14% low and 20% (32 cases); index 7% high and 11% (18 cases); dielectric constant κ 4% high and 24% (8 cases, and 2 with no value); Tauc gap 22% low and 29% (27 cases). Over amorphous materials of all sorts, they were 1% high and 2% for 50 bond lengths, and 1% high and 13% for 53 coordination numbers. Between like materials the Tauc gap did no better than predicting no change. There were too few cases to judge dielectric constant κ. No formation energy or thermal conductivity was compared.", "properties": {"density": {"bar": "met", "least_change_taken_as_resolved": "10%"}, "Young's modulus": {"bar": "missed, with an error in a change of 20%, against a bar of 13% and 44% for predicting no change", "least_change_taken_as_resolved": "22%"}, "refractive index": {"bar": "missed, with an error in a change of 11%, against a bar of 3.5% and 22% for predicting no change", "least_change_taken_as_resolved": "13%"}, "mean bond length": {"bar": "missed, with an error in a change of 2.7% among films, against a bar of 2% and 22% for predicting no change", "least_change_taken_as_resolved": "4%"}, "mean coordination number": {"bar": "missed, with an error in a change of 13% (15% among films), against a bar of 10% and 69% for predicting no change", "least_change_taken_as_resolved": "17%"}}, "failed": {"Tauc gap, between like materials": "an error in a change of 29%, against a bar of 9% and 24% for predicting no change"}}, "atoms_in_the_cell": {"Ge": 20, "S": 7, "Se": 73}, "density_g_per_cm3": 3.971, "youngs_modulus_gpa": 11.209, "mean_coordination": 2.4, "mean_bond_length_angstrom": 2.354, "formation_energy_ev_per_atom": -0.108, "static_dielectric_constant": 7.157, "refractive_index": 2.382, "tauc_gap_ev": 1.868, "bulk_modulus_gpa": 10.591, "shear_modulus_gpa": 4.234, "electronic_dielectric_constant": 5.732, "hse06_gap_between_levels_at_gamma_ev": 2.198, "failures": [], "structure_from_the_learned_potential": {"cubic_cell_side_angstrom": 14.543, "positions_angstrom": {"Ge": [[5.05, 13.682, 13.011], [2.533, 12.354, 8.222], [9.773, 13.052, 14.074], [9.532, 1.773, 13.416], [2.826, 6.835, 4.051], [12.717, 11.721, 12.736], [12.043, 2.173, 7.899], [8.752, 0.97, 7.378], [14.112, 1.029, 3.514], [12.592, 0.59, 13.474], [5.438, 4.813, 7.792], [0.212, 9.724, 13.696], [6.029, 1.969, 12.699], [0.673, 0.537, 6.899], [2.888, 10.378, 11.116], [4.064, 4.464, 10.964], [8.544, 8.504, 7.174], [12.354, 8.291, 7.071], [0.287, 7.428, 5.554], [6.602, 14.148, 5.72]], "S": [[11.565, 2.448, 12.807], [11.445, 14.126, 0.608], [2.672, 8.955, 9.363], [13.99, 6.808, 7.52], [9.079, 14.358, 12.431], [8.598, 3.137, 8.003], [0.807, 5.835, 4.077]], "Se": [[6.855, 7.959, 8.775], [10.25, 7.475, 2.373], [2.552, 13.901, 2.715], [6.082, 11.532, 13.036], [10.438, 10.541, 9.264], [7.973, 12.789, 1.041], [4.229, 3.447, 13.084], [0.466, 5.622, 13.742], [1.03, 11.449, 6.596], [8.654, 10.755, 2.111], [12.804, 6.589, 11.155], [10.738, 0.244, 8.409], [14.059, 2.52, 1.6], [14.214, 1.733, 8.701], [8.738, 4.442, 3.501], [3.223, 6.515, 11.789], [9.16, 6.518, 11.131], [5.181, 7.154, 7.353], [2.856, 0.096, 7.712], [4.714, 0.913, 5.192], [12.567, 10.319, 8.33], [1.766, 12.379, 10.47], [13.073, 8.831, 4.85], [7.22, 7.543, 0.571], [6.348, 7.86, 12.986], [5.255, 10.758, 10.966], [1.662, 7.186, 10.186], [8.234, 8.564, 11.754], [5.417, 0.391, 11.034], [11.944, 0.79, 4.506], [13.563, 9.775, 11.647], [3.192, 4.057, 7.434], [3.169, 12.401, 1.073], [4.378, 11.431, 5.437], [4.02, 3.486, 3.02], [3.899, 6.33, 0.706], [14.233, 11.87, 0.008], [11.409, 4.083, 9.146], [6.971, 14.129, 8.067], [10.963, 6.315, 12.609], [2.049, 4.896, 0.792], [13.906, 13.081, 6.86], [10.4, 7.057, 7.521], [6.732, 9.436, 1.881], [13.94, 8.595, 1.082], [11.752, 2.833, 5.616], [2.745, 13.332, 13.483], [10.529, 10.993, 13.249], [9.753, 8.829, 4.192], [2.535, 9.427, 13.274], [12.871, 13.765, 11.55], [0.18, 1.142, 14.383], [9.379, 1.856, 1.247], [0.252, 13.362, 3.104], [1.057, 2.006, 5.07], [3.33, 8.114, 2.12], [6.546, 11.949, 4.811], [5.974, 0.609, 0.088], [8.08, 3.866, 1.355], [6.195, 4.433, 9.982], [13.268, 6.416, 0.507], [8.011, 3.261, 12.423], [13.405, 4.465, 10.442], [7.616, 8.183, 5.015], [5.804, 2.136, 3.413], [4.618, 11.264, 7.825], [9.068, 10.824, 7.391], [2.433, 8.411, 5.773], [2.623, 3.218, 9.58], [4.592, 5.295, 4.533], [10.864, 5.398, 3.229], [8.607, 0.655, 5.018], [7.308, 4.037, 6.472]]}}, "structure_relaxed_by_dft": {"cubic_cell_side_angstrom": 14.6, "positions_angstrom": {"Ge": [[5.093, 13.773, 13.102], [2.494, 12.393, 8.142], [9.759, 13.122, 14.12], [9.568, 1.814, 13.499], [2.984, 6.95, 4.158], [12.711, 11.782, 12.786], [12.085, 2.11, 7.931], [8.762, 0.954, 7.426], [14.148, 1.026, 3.522], [12.608, 0.578, 13.541], [5.453, 4.775, 7.832], [0.204, 9.8, 13.681], [6.045, 2.028, 12.836], [0.662, 0.567, 6.881], [2.912, 10.462, 11.085], [4.055, 4.497, 11.026], [8.58, 8.524, 7.288], [12.423, 8.17, 7.094], [0.378, 7.345, 5.665], [6.557, 14.279, 5.686]], "S": [[11.621, 2.461, 12.876], [11.467, 14.141, 0.61], [2.786, 8.928, 9.395], [14.067, 6.691, 7.593], [9.078, 14.472, 12.495], [8.627, 3.133, 8.031], [1.076, 5.751, 4.257]], "Se": [[6.843, 7.966, 8.837], [10.258, 7.56, 2.502], [2.597, 13.894, 2.682], [6.096, 11.607, 13.119], [10.612, 10.409, 9.381], [7.962, 12.826, 1.043], [4.245, 3.52, 13.172], [0.372, 5.442, 13.82], [1.011, 11.547, 6.465], [8.627, 10.785, 2.082], [12.795, 6.591, 11.125], [10.766, 0.174, 8.411], [14.083, 2.504, 1.607], [14.273, 1.717, 8.729], [8.906, 4.404, 3.596], [3.18, 6.518, 11.883], [9.166, 6.533, 11.161], [5.276, 7.124, 7.321], [2.848, 0.087, 7.635], [4.692, 0.953, 4.969], [12.637, 10.267, 8.228], [1.675, 12.385, 10.373], [13.158, 8.623, 4.861], [7.15, 7.555, 0.585], [6.358, 7.943, 13.024], [5.268, 10.983, 10.991], [1.657, 7.26, 10.263], [8.277, 8.595, 11.814], [5.508, 0.451, 11.14], [11.946, 0.782, 4.455], [13.564, 9.85, 11.664], [3.149, 4.119, 7.55], [3.087, 12.427, 0.956], [4.494, 11.33, 5.447], [4.583, 3.897, 2.736], [3.707, 6.38, 0.792], [14.247, 11.925, 14.589], [11.403, 4.016, 9.174], [6.874, 14.265, 8.05], [10.982, 6.289, 12.631], [1.897, 4.865, 0.909], [13.958, 13.157, 6.855], [10.424, 7.02, 7.543], [6.693, 9.46, 1.886], [14.101, 8.562, 0.998], [11.774, 2.784, 5.65], [2.76, 13.44, 13.438], [10.507, 11.057, 13.281], [9.804, 8.973, 4.301], [2.526, 9.508, 13.24], [12.864, 13.826, 11.595], [0.143, 1.095, 14.468], [9.521, 1.824, 1.273], [0.309, 13.421, 3.166], [0.954, 2.112, 5.085], [3.177, 8.214, 2.163], [6.631, 12.036, 4.871], [5.914, 0.667, 0.174], [8.235, 3.85, 1.445], [6.202, 4.467, 10.035], [13.263, 6.456, 0.423], [8.022, 3.358, 12.611], [13.401, 4.458, 10.447], [7.67, 8.285, 5.11], [6.019, 2.26, 3.418], [4.603, 11.307, 7.847], [9.084, 10.829, 7.645], [2.451, 8.493, 5.886], [2.689, 3.15, 9.65], [4.978, 5.648, 4.395], [10.974, 5.514, 3.359], [8.616, 0.676, 5.055], [7.254, 3.906, 6.491]]}}, "run_times": ["melt and quench on a learned NEP in LAMMPS, and an anneal on PET-MAD-S 1.6, 6 runs (100 atoms): 1,062 to 1,109 s each on 4 vCPUs (AMD EPYC).", "r²SCAN+rVV10 relaxation in VASP, 6 runs (100 atoms): 671 to 1,289 s each on 16 vCPUs (AMD EPYC, Intel Xeon).", "r²SCAN response to a field in VASP, 4 runs (100 atoms): 1,741 to 2,707 s each on 16 vCPUs (AMD EPYC).", "r²SCAN+rVV10 force constants in VASP, 4 runs (100 atoms): 553 to 916 s each on 16 vCPUs (AMD EPYC, Intel Xeon).", "r²SCAN+rVV10 elastic constants in VASP, 6 runs (100 atoms): 921 to 1,697 s each on 16 vCPUs (AMD EPYC, Intel Xeon).", "HSE06 levels in VASP, 4 runs (100 atoms): 236 to 275 s each on 16 vCPUs (AMD EPYC, Intel Xeon).", "r²SCAN optical spectrum in VASP, 4 runs (100 atoms): 557 to 936 s each on 16 vCPUs (AMD EPYC)."]}